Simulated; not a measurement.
{"formula": "C5H12Cl2N4OZn", "space_group": "P-1", "property": "Bader charges", "method": {"name": "r²SCAN+rVV10, with Bader's analysis of the density", "program": "our DFT code", "known_error": "In our tests on over 100 crystals, our DFT code's and VASP's mean charges of an element differed by 0.01 e in the median, and by about 0.3 e at most, in perchlorates, where our DFT code's match a calculation with all the electrons."}, "notes": ["Sites are numbered by element in the order of the structure's list, and are given only where an element's atoms differ by 0.05 e or more.", "A Bader charge is not an oxidation state: in a salt it's usually smaller, and in an alloy it also counts how the atoms share the space.", "Our own script averages the atoms' charges, and gives any maximum of the density on a bond between two like atoms of a non-metal or metalloid to those atoms.", "The remaining notes are on the crystal's structure and ground state.", "In a crystal of molecules, the gap in r²SCAN+rVV10 was typically 35 to 45% narrower than by G₀W₀ in our tests."], "values": {"mean_charges_e": {"Zn": 1.2, "C": 0.75, "O": -0.83, "N": -1.18, "H": 0.16, "Cl": -0.69}, "charges_of_unlike_sites_e": {"C1": 0.31, "C2": 1.86, "C3": -0.01, "C4": 1.28, "C5": 0.31, "N1": -1.35, "N2": -0.76, "N3": -1.27, "N4": -1.32, "H1": 0.03, "H2": 0.45, "H3": 0.06, "H4": 0.06, "H5": 0.05, "H6": 0.08, "H7": 0.07, "H8": 0.08, "H9": 0.06, "H10": 0.48, "H11": 0.49, "H12": 0.05}, "mean_basin_volumes_Å3": {"Zn": 12.6, "C": 7.9, "O": 12.6, "N": 14.4, "H": 5.5, "Cl": 32.9}}, "structure": {"cell": {"a": 7.413, "b": 7.856, "c": 8.944, "alpha": 101.71, "beta": 93.62, "gamma": 89.65}, "sites": [["Zn", "2i", 0.189, 0.2515, 0.1211], ["C", "2i", 0.2487, 0.1033, 0.5827], ["C", "2i", 0.2431, 0.2955, 0.8283], ["C", "2i", 0.2263, 0.6939, 0.2963], ["C", "2i", 0.2659, 0.6464, 0.1315], ["C", "2i", 0.3036, 0.4192, 0.6059], ["O", "2i", 0.2762, 0.4599, 0.9064], ["N", "2i", 0.1834, 0.1795, 0.8978], ["N", "2i", 0.231, 0.4855, 0.0626], ["N", "2i", 0.2831, 0.2728, 0.6814], ["N", "2i", 0.3317, 0.7668, 0.0654], ["H", "2i", 0.1044, 0.082, 0.5515], ["H", "2i", 0.1574, 0.0597, 0.8322], ["H", "2i", 0.1428, 0.8103, 0.3144], ["H", "2i", 0.1555, 0.5886, 0.3311], ["H", "2i", 0.1721, 0.4618, 0.5653], ["H", "2i", 0.3177, 0.0996, 0.4782], ["H", "2i", 0.3005, 0.0004, 0.6385], ["H", "2i", 0.3706, 0.5283, 0.6831], ["H", "2i", 0.3519, 0.7233, 0.3675], ["H", "2i", 0.3608, 0.888, 0.1272], ["H", "2i", 0.3589, 0.7425, 0.9537], ["H", "2i", 0.384, 0.3754, 0.5075], ["Cl", "2i", 0.0314, 0.7768, 0.7327], ["Cl", "2i", 0.4527, 0.1668, 0.2286]], "relaxed_in": "r²SCAN+rVV10", "starting_structure": "a measured one from the Crystallography Open Database"}, "ground_state": {"method": "r²SCAN+rVV10", "program": "our DFT code", "energy_above_hull_meV_per_atom": 205, "magnetic_order": "none"}, "notes_on_the_results": {"notes": ["The remaining notes are on the crystal's structure and ground state.", "Its volume ends 9% smaller than in the measured structure from which it began. The calculation leaves out thermal and zero-point expansion."]}, "run_times": {"this_property": ["Our DFT code, r²SCAN+rVV10 single point with Bader charges (50 atoms, 80 k-points): 53 s on 16 vCPUs (Intel Xeon)."]}}